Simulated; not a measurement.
{"formula": "RaIr4S8", "space_group": "C2/m", "property": "Mössbauer parameters", "of": {"nucleus": "193Ir"}, "method": {"name": "r²SCAN", "program": "dft", "known_error": "These runs use's own PAW data, which differ from the ground state's."}, "notes": ["Spin–orbit coupling is left out, which can move the gradients at and beside Ir. In our tests it moved some heavy elements' by next to nothing, and Bi's in Bi₂Se₃ by over half.", "The remaining notes are on the crystal's structure and ground state.", "Nearly all the compounds of Ra from which the hull is built are copies of like elements' compounds, so a missing competing phase is likelier than usual."], "values": {"sites": {"Ir1": {"isomer_shift_mm_per_s": -0.5, "quadrupole_splitting_mm_per_s": 0.94, "Vzz_1e21_V_per_m2": 5.58, "asymmetry": 0.74, "Vzz_axis": "at 88° to its shortest bond (to S)"}, "Ir2": {"isomer_shift_mm_per_s": -0.5, "quadrupole_splitting_mm_per_s": 1.73, "Vzz_1e21_V_per_m2": 10.3, "asymmetry": 0.75, "Vzz_axis": "at 89° to its shortest bond (to S)"}}, "mean_isomer_shift_mm_per_s": -0.5}, "structure": {"cell": {"a": 15.448, "b": 3.649, "c": 11.074, "beta": 128.69}, "sites": [["Ra", "2a", 0, 0, 0], ["Ir", "4i", 0.133, 0, 0.4675], ["Ir", "4i", 0.3359, 0, 0.1825], ["S", "4i", 0.0476, 0, 0.758], ["S", "4i", 0.2937, 0, 0.9308], ["S", "4i", 0.3342, 0, 0.6473], ["S", "4i", 0.3936, 0, 0.4278]], "relaxed_in": "r²SCAN", "starting_structure": "a guess, made by putting other elements into another crystal's structure, with its cell estimated from like compounds, by learned potentials and a fit to DFT's volumes"}, "ground_state": {"method": "r²SCAN", "program": "dft", "energy_above_hull_meV_per_atom": 0, "magnetic_order": "none"}, "notes_on_the_results": {"notes": ["The parameters are for atoms at rest. Velocities are for the γ ray of 73 keV. The splitting has the sign of eQVzz, for the ground level's tabulated quadrupole moment Q of +751 mb (Stone, IAEA, INDC(NDS)-0833, 2021). A site's number counts its element's sites in the structure's order.", "By Löwdin's projections in the DFT code, Ir1's d orbitals hold 7.80 electrons, and dxy + dx²−y² − (dxz + dyz)/2 − dz² is −0.08, with z along the axis of Vzz; Ir2's d orbitals hold 7.82 electrons, and dxy + dx²−y² − (dxz + dyz)/2 − dz² is −0.05, with z along the axis of Vzz. These counts move charge from anions to cations, so they compare only between sites with like neighbours, and to about 0.03 electron. A positive imbalance makes Vzz more positive, but uneven p orbitals, which aren't counted, often outweigh it.", "The isomer shift is against Ir metal, from the density at the nucleus by a straight line that is fitted to the measured shifts of 7 sites. So few sites make the known error itself unsure, and five of them are complex ions, which we calculated in salts of our own choice.", "The remaining notes are on the crystal's structure and ground state.", "At its size, the gap in r²SCAN is typically 20 to 40% too narrow, by our tests, and can be under half the real one."]}, "run_times": {"this_property": ["r²SCAN single point with electric field gradients (13 atoms, 180 k-points): 27 s on 4 vCPUs (Intel Xeon).", "r²SCAN single point (13 atoms, 180 k-points): 70 s on 4 vCPUs (Intel Xeon).", "Together these used 6.5 vCPU-minutes."]}}